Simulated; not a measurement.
{"formula": "Ti8Co2Bi", "space_group": "C2/m", "property": "orbital make-up of the electronic states", "method": {"name": "r²SCAN, with Löwdin's projections of the states", "program": "our DFT code", "known_error": "In our tests on 61 crystals, our DFT code and VASP agreed within 0.05 eV on a centre and 1 point on a share nine times in ten, but another choice of orbitals often changes a share by 10 to 60% of itself, and typically moves a centre by 0.1 eV, or by 0.3 for an early metal's d and 0.7 for a metal's p."}, "notes": ["Our DFT code projects the states on free atoms' orbitals, made orthogonal by Löwdin's method, and our own script averages over energy, so counts and shares are approximate.", "A shell's centre is the mean energy of the middle 80% of its filled states, over all its element's atoms, and its marks are the means around their 10% and 90% points. Its count includes its share of the bonds, so a formally empty shell has one too.", "Energies are from the Fermi level, and states are counted down to −12 eV, or −17 for Ti 3d, Bi 6s and Bi 6p. A shell may have gaps between its marks, so its centre is a mean and needn't be a level. Weight in a distant band can pull a mark far out, and the centre too.", "Densities of states are of both spins, and are converged to about 5%, except beside narrow peaks and in dips. Those at the Fermi level are averaged over about 0.1 eV, so beside a steep edge they take in its tail.", "The rest of the states lies in shells that aren't named, such as most elements' outer s, or in no orbital, as between the atoms. Most metals' empty p shells aren't projected on, so their neighbours' counts and shares take in part of that weight.", "These states are calculated without spin–orbit coupling, which would split Bi 6p.", "The remaining notes are on the crystal's structure and ground state.", "r²SCAN puts the magnetic metals Cr, Fe and Co too low in energy beside many of their compounds, so one that has been made can seem unstable, most of all where that element is among its competing phases.", "r²SCAN can give a metal moments that are too large, or that the real one lacks, and can choose the wrong order."], "caution": "The crystal's structure or ground state is in some doubt; see the notes after the results.", "structure": {"cell": {"a": 14.573, "b": 4.124, "c": 6.903, "beta": 118.11}, "sites": [["Ti", "4i", 0.0927, 0, 0.4752], ["Ti", "4i", 0.1872, 0, 0.9519], ["Ti", "4i", 0.3119, 0, 0.7073], ["Ti", "4i", 0.4489, 0, 0.2692], ["Co", "4i", 0.31, 0, 0.356], ["Bi", "2a", 0, 0, 0]], "relaxed_in": "r²SCAN", "starting_structure": "a calculated one from the Alexandria database"}, "values": {"filled_shells": {"Ti 3d": {"electrons_per_atom": 3.0, "centre_eV": -1.59, "lower_mark_eV": -3.3, "upper_mark_eV": -0.3}, "Co 3d": {"electrons_per_atom": 7.9, "centre_eV": -2.3, "lower_mark_eV": -3.0, "upper_mark_eV": -1.1}, "Bi 6s": {"electrons_per_atom": 1.7, "centre_eV": -12.0, "lower_mark_eV": -12.3, "upper_mark_eV": -9.0}, "Bi 6p": {"electrons_per_atom": 3.9, "centre_eV": -3.73, "lower_mark_eV": -5.3, "upper_mark_eV": -1.6}}, "states_at_the_fermi_level_per_eV_per_atom": 0.81, "mean_states_per_eV_per_atom_in_ranges_from_the_fermi_level": {"−1.5 to 0 eV": 1.06, "−0.3 to 0 eV": 0.9, "0 to 0.3 eV": 0.83, "0 to 1.5 eV": 1.27}, "shares_at_the_fermi_level_percent": {"Ti 3d": 76, "Co 3d": 11, "Bi 6p": 1, "the rest": 11}, "states_at_the_fermi_level_per_eV_per_atom_of_its_element": {"Ti 3d": 0.84, "Co 3d": 0.49, "Bi 6s": 0.016, "Bi 6p": 0.13}}, "ground_state": {"method": "r²SCAN", "program": "our DFT code", "energy_above_hull_meV_per_atom": 53, "magnetic_order": "antiferromagnetic", "kind_of_order_is_decided_in_this_method": false}, "notes_on_the_results": {"notes": ["Within 1.5 eV of the Fermi level the density of states, per eV and atom and averaged over about 0.1 eV, is highest (1.80) at +0.95 eV. Within 1.5 eV of the Fermi level it is lowest (0.72) at the lower end of that range.", "The remaining notes are on the crystal's structure and ground state.", "The magnetic order is undecided, since the lowest states are too close to rank with confidence."]}, "run_times": {"this_property": ["Our DFT code, r²SCAN single point with density of states (22 atoms, 9×9×9 k-mesh, 17×17×17 k-mesh for the density of states, spin-polarised): 22 min on 16 vCPUs (AMD EPYC)."]}}